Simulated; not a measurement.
{"what": "Modifying a surface, as before an etch: added O, on Ge(100)-(2×1), with one H on each dimer atom", "coverage": "24 O atoms in the cell, which is 18.8 per nm², or 3 for each (1×1) cell of the unreconstructed face", "series": "The coverage changes, through 1, 2, 4, 8, 16 and 24 in the cell.", "method": "Plane-wave PAW DFT in our DFT code, with a smooth cutoff centred on 570 eV, a Γ-centred 3×3 mesh, a dipole correction, and Gaussian smearing of 0.02 eV, extrapolated to zero. Slabs and gases were relaxed in r²SCAN+rVV10. RPBE, rev-vdW-DF2 and HSE06 are single points on the r²SCAN+rVV10 structures and lattice, and of those only rev-vdW-DF2 has dispersion. The cell keeps the untreated lattice, so a modified layer can be strained. Energies have no zero-point, thermal or spin–orbit terms, and none is a barrier. Each slab's energy had a search for lower electronic states, spin-polarised ones included (a lighter one in HSE06). Each gas is the lowest of a few shapes, in each functional's own lowest spin, which needn't be the measured ground state.", "starting_surface": "Ge₅₆H₂₄, over 128.0 Å². The slab was cut from the bulk crystal, with 7 atomic layers and an H-capped back. The lowest 2 layers and their H are held.", "search": "Basin hopping with short anneals, on the learned potentials PET-MAD-XS and PET-MAD-S (1.6), which have no spin, tried 14,917 structures, with the added atoms on the surface, in its bonds and beneath it. From the lowest, 200 more were tried on another learned potential. The lowest structures at a neighbouring coverage (after a further search) were also tried here, first on a learned potential. The surface's own atoms could move, but none was added or lost. A structure didn't count if a molecule had come off, if two like added atoms had bonded, if one lay among the held atoms, or if it stood over 6 Å above the starting top. DFT calculated 20 of them and relaxed 15, with PET-MAD-S choosing the optimiser's steps. The lowest in this cell needn't be the real surface's form, nor one that it can reach.", "known_errors": "This kind's check against measurements passed for structures, and missed for energies and levels. In r²SCAN+rVV10, 25 bond lengths of adatoms on metals, Si and Ge were off by a mean 1.3% (0.03 Å), and the commonest site was right in all 30 layers, though for I on Ni(100) the lowest structure was a rebuilt one, and not the measured overlayer. It overbound H, O, Cl and I on metals by a mean 12% of the bond to the free atom (0.41 eV in 14 cases, against a mark of 8%), and by 28% in the four with a halogen. On those 14, rev-vdW-DF2 erred by 12% and RPBE by 5%. They take the lowest calculated coverage, which can be below the measured one. In r²SCAN+rVV10, eight changes of a work function, ionisation energy or electron affinity were off by a mean 38% (0.51 eV, against a mark of 25%), and 11 of 12 measured signs were right. The largest error was 87% (2.6 eV), for O on diamond, where the search found a rebuilt layer that the real surface needn't have. No binding energy was checked on a semiconductor. Against nine measured enthalpies of reactions among main-group gases, the bare electronic energies were off by a mean 2% (0.16 eV) in r²SCAN+rVV10, 8% in RPBE, 5% in rev-vdW-DF2 and 2% in HSE06. Against four of tungsten's fluorides, which also lack spin–orbit coupling, r²SCAN+rVV10 overbound by a mean 7% (0.9 eV). Removal energies haven't been checked against measurements, and aren't etch rates. They can jump by several eV between coverages, with how well the hole heals. Of about 1,600 whose remaining atoms another calculation also reached, a fifth were over 10% lower with the rest in its lowest known form. RPBE's removal energies can be far below the others'. In one test each on Si, TiN and HfO₂, relaxing the slabs in RPBE at its own volume raised them by 1, 5 and 19% (up to 0.65 eV), which closed under a fifth of that difference. A second search, twice as hard and from another seed, ended over 0.05 eV a cell above or below the first in 3 of 78 plain overlayers, and in 33 of 76 rebuilt layers. Those 33 differed by a median 3% of the mean reaction energy (0.04 eV), and four by over 10%. On the same structures and one k-point, VASP differed from our DFT code by a mean 0.7% in both 173 reaction energies (0.01 eV) and 100 removal energies (0.03 eV). Lower structures can still have been missed. A rebuilt layer's shift of levels depends on the structure that its search ended in, which all the methods share. In 76 such layers a second search moved it by a mean 22% (0.24 eV) in r²SCAN+rVV10, and by up to 2 eV, with a change of sign. It moved 78 plain overlayers' shifts by a mean 4%, and seven of those by 0.05 to 0.5 eV.", "lowest_structure_in_r²SCAN+rVV10": "Back bonds broken in the cell: 18. Added atoms that lie beneath a neighbour: 6. Atoms other than H, N, O, S and halogens that lie over 1.2 Å from the starting places that they best match: 8 Ge (up to 3.0 Å; 6 lifted by over 1.5 Å, and at most 1.7). With so many moved, another matching of the atoms could give far fewer broken and new bonds. New bonds among the surface's own atoms: 2 Ge–Ge.", "reaction_energies_eV (negative is downhill)": [{"reaction": "1/2 O₂(g) → O(surface)", "mean_from_the_starting_surface": {"r²SCAN+rVV10": -2.7, "RPBE": -2.28, "rev-vdW-DF2": -2.57, "HSE06": -2.58}, "methods_on_its_sign": "they agree", "mean_from_16_to_24_in_the_cell": {"r²SCAN+rVV10": -2.62, "RPBE": -2.13, "rev-vdW-DF2": -2.43, "HSE06": -2.49}}, {"reaction": "O(g) → O(surface)", "mean_from_the_starting_surface": {"r²SCAN+rVV10": -5.53, "RPBE": -5.17, "rev-vdW-DF2": -5.65, "HSE06": -5.29}, "methods_on_its_sign": "they agree"}, {"reaction": "H₂O(g) → O(surface) + H₂(g)", "mean_from_the_starting_surface": {"r²SCAN+rVV10": -0.22, "RPBE": 0.08, "rev-vdW-DF2": -0.15, "HSE06": 0.04}, "methods_on_its_sign": "they disagree, though the two with dispersion agree"}], "taking_off_an_atom": {"about": "The energy to take one atom of the surface into the gas, alone or with ligands from within 5 Å. PET-MAD-S ranked up to 12 unlike atoms that have enough within that reach, mostly with only their own and the nearest others, and DFT relaxed what the easiest of those left behind. That had no further search, so each value is an upper bound on its reaction's energy in this cell. A lone atom was taken from a modified site. Bonds and moves are net changes, since a like atom can drop into the hole. Only these products were tried.", "from_this_surface": [{"leaves_as": "Ge(g)", "its_unpaired_electrons_in_r²SCAN+rVV10": 2, "energy_eV": {"r²SCAN+rVV10": 5.53, "RPBE": 4.89, "rev-vdW-DF2": 5.26, "HSE06": 5.48}, "methods_on_the_sign": "they agree", "bonds_cut": {"Ge–Ge": 1, "Ge–O": 3}, "net_bonds_gained_by_the_rest": {"Ge–O": 3, "Ge–Ge": -1}, "atoms_tried": 6, "largest_move_of_the_rest_Å": 3.37}, {"leaves_as": "GeO(g)", "its_unpaired_electrons_in_r²SCAN+rVV10": 0, "energy_eV": {"r²SCAN+rVV10": 4.02, "RPBE": 3.02, "rev-vdW-DF2": 3.39, "HSE06": 4.04}, "methods_on_the_sign": "they agree", "bonds_cut": {"Ge–O": 3, "O–H": 1}, "net_bonds_gained_by_the_rest": {"Ge–O": 2, "O–H": 1, "Ge–Ge": -1}, "its_ligands": "It had 1 of its 1 ligand already.", "atoms_tried": 8, "largest_move_of_the_rest_Å": 3.69}], "from_the_starting_surface": [{"leaves_as": "GeH(g)", "its_unpaired_electrons_in_r²SCAN+rVV10": 1, "energy_eV": {"r²SCAN+rVV10": 5.78, "RPBE": 4.53, "rev-vdW-DF2": 5.07, "HSE06": 5.62}, "methods_on_the_sign": "they agree", "bonds_cut": {"Ge–Ge": 3}, "its_ligands": "It had 1 of its 1 ligand already.", "atoms_tried": 3, "largest_move_of_the_rest_Å": 1.47, "with_the_rest_in_its_lowest_known_form": {"about": "Another calculation reached a lower structure of the remaining atoms, by taking GeI off the surface with H replaced by I (1 in the cell). Getting there from this one may take several hops, which weren't calculated.", "energy_eV": {"r²SCAN+rVV10": 5.58, "RPBE": 4.3, "rev-vdW-DF2": 4.84, "HSE06": 5.41}}}]}, "the_modified_layer": {"about": "All in r²SCAN+rVV10, as means over each group. For the surface's own atoms, two numbers are the values before and after the modification. Bonds are judged by distance. A back bond joins two of the starting surface's atoms, other than H and terminal groups, and counts as broken once it's 25% longer or another atom has gone into it. ICOHP (more negative for a stronger covalent bond, and not a bond energy) and the bond order ICOBI come from our DFT code's own, still provisional projection, and compare only between bonds of the same elements. Bader's charges are left out where their basins are in doubt. Löwdin's depend on the projection, and show only trends.", "added_atoms": [{"atoms": "10 O, bonded to 2 Ge", "height_over_those_Å": 0.42, "Bader_charge_e": -1.29, "Löwdin_charge_e": -0.76, "O–Ge": {"length_Å": 1.757, "ICOHP_eV": -7.79, "ICOBI": 0.78}}, {"atoms": "8 O, bonded to 1 Ge and 1 H", "height_over_those_Å": 0.48, "Bader_charge_e": -1.25, "Löwdin_charge_e": -0.72, "O–Ge": {"length_Å": 1.75, "ICOHP_eV": -7.95, "ICOBI": 0.81}, "O–H": {"length_Å": 0.984, "ICOHP_eV": -9.19, "ICOBI": 0.73}}, {"atoms": "6 O, bonded to 2 Ge, with at least one of those over 0.6 Å above it", "height_over_those_Å": -0.1, "Bader_charge_e": -1.28, "Löwdin_charge_e": -0.75, "O–Ge": {"length_Å": 1.755, "ICOHP_eV": -7.7, "ICOBI": 0.78}}], "lowest_and_highest_added_atom_over_the_starting_top_Å": [-2.1, 1.17], "mean_distance_to_the_nearest_like_added_atom_Å": {"O": 2.76}, "the_surface's_atoms": [{"atoms": "2 Ge, bonded to 1 O of the added atoms", "rise_Å": -0.14, "Bader_charge_e": [-0.01, 0.71], "change_of_Löwdin_charge_e": 0.54, "back_bonds_an_atom": {"before": 4.0, "kept": 2.0, "broken": 2.0, "new": {"Ge": 1.0}}, "kept_back_bonds": {"to": "Ge", "length_Å": [2.462, 2.445], "ICOHP_eV": [-5.11, -5.26], "ICOBI": [0.883, 0.853]}}, {"atoms": "4 Ge, bonded to 2 O of the added atoms", "rise_Å": -0.11, "Bader_charge_e": [-0.01, 1.28], "change_of_Löwdin_charge_e": 0.92, "back_bonds_an_atom": {"before": 4.0, "kept": 2.0, "broken": 2.0}, "kept_back_bonds": {"to": "Ge", "length_Å": [2.461, 2.441], "ICOHP_eV": [-5.11, -5.33], "ICOBI": [0.884, 0.819]}}, {"atoms": "2 Ge, bonded to 3 O of the added atoms", "rise_Å": 0.96, "Bader_charge_e": [0.31, 1.92], "change_of_Löwdin_charge_e": 1.24, "back_bonds_an_atom": {"before": 3.0, "kept": 1.0, "broken": 2.0}, "kept_back_bonds": {"to": "Ge", "length_Å": [2.447, 2.46], "ICOHP_eV": [-5.22, -5.36], "ICOBI": [0.906, 0.795]}}, {"atoms": "6 lifted Ge, bonded to 4 O of the added atoms", "rise_Å": 1.68, "Bader_charge_e": [0.31, 2.54], "change_of_Löwdin_charge_e": 1.56, "back_bonds_an_atom": {"before": 3.0, "kept": 0.0, "broken": 3.0}}], "broken_back_bonds_in_the_cell": 18}, "levels_eV": {"about": "The edges are the highest filled and lowest empty levels on the mesh, from the vacuum over the top face. The whole slab's are often states of its untreated back, so the upper half's take only levels with a third or more of their weight above about the starting slab's middle, and can jump by 1 eV or more as a level crosses that share. They are a thin slab's, which may be surface states, and aren't the bulk's ionisation energy or electron affinity.", "edges": {"r²SCAN+rVV10": {"before": {"whole_slab": [-4.92, -3.54], "upper_half": [-4.92, -3.54]}, "after": {"whole_slab": [-6.45, -5.11], "upper_half": [-6.45, -5.11]}}, "HSE06": {"before": {"whole_slab": [-5.09, -3.35], "upper_half": [-5.09, -3.35]}, "after": {"whole_slab": [-6.73, -4.98], "upper_half": [-6.73, -4.98]}}}, "rise_of_the_vacuum_level_over_the_held_atoms'_potential": {"r²SCAN+rVV10": 1.69, "RPBE": 1.54, "rev-vdW-DF2": 1.64, "HSE06": 1.81}}, "other_structures": {"others_that_r²SCAN+rVV10_relaxed_to_within_0.01_to_0.2_eV_a_cell": 5}, "structure": {"about": "Relaxed in r²SCAN+rVV10, in Cartesian Å, and without its 48 deepest atoms.", "cell": [[11.313, 0.0, 0.0], [0.0, 11.313, 0.0], [0.0, 0.0, 30.0]], "added": ["O 3.43 4.08 13.88", "O 7.24 7.88 13.88", "O 7.01 0.38 13.87", "O 10.93 4.30 13.87", "O 1.45 2.20 13.86", "O 9.11 9.86 13.86", "O 6.05 5.26 13.72", "O 0.32 11.00 13.68", "O 8.40 2.92 13.56", "O 5.16 9.58 13.38", "O 1.74 6.16 13.38", "O 8.78 5.77 12.99", "O 5.54 2.53 12.98", "O 11.29 8.25 12.87", "O 3.07 0.03 12.87", "O 2.83 8.48 12.20", "O 4.63 4.76 11.36", "O 6.56 6.68 11.35", "O 0.87 1.04 11.30", "O 10.28 10.44 11.30", "O 7.53 1.47 11.28", "O 9.84 3.78 11.28", "O 8.50 8.48 10.61", "O 2.84 2.81 10.61"], "others": ["H 7.84 11.16 13.88", "H 0.15 3.47 13.88", "H 2.28 2.74 13.83", "H 8.57 9.03 13.83", "H 2.89 4.89 13.73", "H 6.42 8.42 13.73", "H 5.64 10.40 13.62", "H 0.91 5.68 13.62", "Ge 7.15 6.40 12.97", "Ge 4.92 4.16 12.97", "Ge 9.46 4.16 12.94", "Ge 7.15 1.85 12.94", "Ge 1.47 0.74 12.91", "Ge 10.57 9.84 12.91", "Ge 1.41 7.45 12.22", "Ge 3.86 9.91 12.22", "Ge 0.87 6.56 9.99", "Ge 4.76 10.44 9.99", "Ge 3.97 3.99 9.91", "Ge 7.32 7.34 9.91", "Ge 1.67 1.68 9.88", "Ge 9.63 9.64 9.88", "Ge 6.61 0.91 9.86", "Ge 10.40 4.70 9.86", "Ge 5.66 8.59 8.64", "Ge 2.73 5.66 8.64", "Ge 2.93 0.02 8.61", "Ge 11.30 8.38 8.61", "Ge 5.63 2.77 8.60", "Ge 8.54 5.68 8.60", "Ge 0.04 2.90 8.53", "Ge 8.41 11.27 8.53"]}, "beyond_DFT": {"method": "The RPA is exact exchange and the random-phase approximation's correlation on PBEsol's orbitals, in our DFT code, as single points without spin on the r²SCAN+rVV10 structures, and rSE adds renormalised single excitations. The slabs have one shifted k-point, or 2×2 where that needed a large correction, and 10 Å or more of vacuum, and the response a cutoff of 200 eV, with our DFT code's own corrections for the mesh and that cutoff. A 2×2 mesh moved three such energies by at most 2%, and six with large corrections by 1 to 22% (about 0.02 eV at most). 400 eV moved three on Si(100) by about 1%. These values haven't been checked against measurements.", "k_mesh": "1×1", "reaction": "H₂O(g) → O(surface) + H₂(g)", "mean_from_the_starting_surface_eV": {"RPA": -0.2, "RPA+rSE": -0.46}}, "run_times": ["r²SCAN+rVV10 relaxation of the starting surface in our DFT code, with other functionals' single points (80 atoms): 1,788 s on 16 vCPUs (Intel Xeon).", "r²SCAN+rVV10 relaxations of a gas in our DFT code, with other functionals' single points, 7 runs (1 to 3 atoms): 29 to 800 s each on 8 vCPUs (AMD EPYC).", "relaxations with the treatment undone, on the learned potential PET-MAD-S (1.6): 30 s on 16 vCPUs (Intel Xeon).", "r²SCAN+rVV10 relaxations of the surfaces that products leave behind, in our DFT code, with other functionals' single points (78 atoms): 8,204 s on 16 vCPUs (Intel Xeon).", "HSE06 single points in our DFT code, from r²SCAN+rVV10's states, 2 runs (80 to 104 atoms): 100 to 179 s each on one H100.", "a look for atoms to remove, on the learned potential PET-MAD-S (1.6): 40 s on 16 vCPUs (Intel Xeon).", "basin hopping on the learned potentials PET-MAD-XS and PET-MAD-S (1.6), 3 runs (104 atoms): 2,316 to 2,541 s each on 16 vCPUs (AMD EPYC, Intel Xeon).", "random changes to structures, with no calculation: 7 s on 4 vCPUs (AMD EPYC).", "relaxations with a learned potential, and not DFT, 2 runs (104 atoms): 3 to 32 s each on one shared H100.", "r²SCAN+rVV10 relaxations of a coverage's candidates in our DFT code, with other functionals' single points (104 atoms): 9,148 s on 16 vCPUs (Intel Xeon).", "r²SCAN+rVV10 relaxations of the surfaces that products leave behind, in our DFT code, with other functionals' single points (103 atoms): 4,316 s on 32 vCPUs (AMD EPYC).", "the RPA on PBEsol's orbitals, in our DFT code, 4 runs (2 to 104 atoms): 11 to 55 s each on one H100."]}